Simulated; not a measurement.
{"formula": "Co2MoAl", "space_group": "P4/mmm", "property": "optical response and colour of a metal", "method": {"name": "r²SCAN", "program": "dft", "known_error": "In our tests on 21 metals, its reflectance near 633 nm missed the measured one by 4 percentage points in the median, but by 19 to 28 in copper, TiN and AuAl₂, and in an earlier test by 38 in VN."}, "notes": ["The spectrum is that of independent particles, without local fields or spin–orbit coupling. The free electrons' damping isn't calculated, but taken as 0.1 eV. The transitions between bands are smeared by 0.1 eV, and their lifetimes, which would smooth peaks and dips, are left out.", "A reflectance is a flat surface's at normal incidence, and the colour is that of its mirror reflection in daylight. They and ε are means over polarisations. The film is free-standing and has that mean ε, and the sunlight is AM1.5G. The sphere is far smaller than the wavelength, and a value for a range is a mean over photon energy. The dip is the lowest clear local minimum from 390 to 750 nm, and its place is only rough.", "These are the figures of the magnetic order that is given, and can change much with that order. The plasma energy and colour can be far off if the moments are false.", "The lowest plasmon is taken as the first energy at which ε₁ rises through zero with an ε₂ under 2, or under 5 if that zero is sharp. The strongest peak of energy loss can lie far higher. Over 8 eV ε₁ often grazes zero, so the plasmon can be many eV wide, and another zero could have counted. Its energy hasn't been tested against measurement.", "The remaining notes are on the crystal's structure and ground state.", "r²SCAN puts the magnetic metals Cr, Fe and Co too low in energy beside many of their compounds, so one that has been made can seem unstable, most of all where that element is among its competing phases.", "r²SCAN can give a metal moments that are too large, or that the real one lacks, and can choose the wrong order."], "values": {"unscreened_plasma_energy_of_free_electrons_eV": 4.61, "least_unscreened_plasma_energy_over_polarisations_eV": 3.77, "polarisation_of_plasmon_and_onset": "across c", "lowest_plasmon_eV": 21.23, "interband_onset_eV": null, "reflectance_percent": {"450 nm": 54, "550 nm": 53, "633 nm": 56, "650 nm": 56}, "permittivity_at_633_nm": {"ε1": 2.6, "ε2": 26}, "dip_in_reflectance": {"wavelength_nm": 530, "reflectance_percent": 52}, "interband_ε2": {"0.5 eV": 28, "0.75 eV": 32, "1 eV": 38, "1.25 eV": 38, "1.5 eV": 30, "2 eV": 25, "3 eV": 25, "5 eV": 11}, "colour_CIELAB": {"L*": 78, "a*": 2, "b*": 0, "C*": 2}, "sunlight_absorbed_by_an_opaque_piece_percent": 42, "daylight_through_a_10_nm_film_percent": 19, "width_of_hyperbolic_range_eV": 0.0, "absorption_of_a_small_sphere_in_water_um2_per_um3": {"400 to 700 nm": 10, "700 to 1350 nm": 4.1}, "mean_interband_ε2_from_800_to_2500_nm": 34}, "structure": {"cell": {"a": 2.754, "c": 6.518}, "sites": [["Co", "2g", 0, 0, 0.2665], ["Mo", "1c", 0.5, 0.5, 0], ["Al", "1d", 0.5, 0.5, 0.5]], "relaxed_in": "r²SCAN", "starting_structure": "a calculated one from the Alexandria database"}, "ground_state": {"method": "r²SCAN", "program": "dft", "energy_above_hull_meV_per_atom": 59, "magnetic_order": "antiferromagnetic"}, "notes_on_the_results": {"notes": ["The free electrons' plasma energy is 4.61 eV (5.0 across c and 3.8 along c). The plasmon is given for light polarised across c, where the crystal conducts best. That polarisation's ε₁ first rises through zero at 0.81 eV, but with an ε₂ of 35 that is too damped to count as a plasmon. The lowest zero that is sharp, or has little loss, is the plasmon at 21.23 eV.", "Up to 8 eV, the mean ε₂ of the transitions between bands has a local peak of 38 at 1.1 eV. For light polarised across c, the ε₂ of the transitions between bands is already over 1 at 0.3 eV, the lowest energy that is looked at, so no onset is given. A clear window, in which it stays under 1 just above the plasmon, is looked for only where the plasmon lies under 5 eV.", "At 633 nm, depending on the polarisation, it reflects 59% across c and 50% along c, a contrast of 9 points.", "The absorption of a small sphere of it in water has no strong, clear peak between 0.5 and 5 eV, but rises to 50 μm² per μm³ by 5 eV. The sphere's plasmon needs ε₁ near −3.5 and a small ε₂.", "From 0.55 eV to 0.81 eV, ε₁ is negative for one polarisation and positive for another, and that is the widest of several such stretches. But to count as hyperbolic it has to be larger in size than ε₂ in both, and no such range is 0.05 eV wide. Within that stretch it comes nearest at 0.68 eV, where ε is −15 + 34i across c and 17 + 39i along c."]}, "run_times": {"this_property": ["r²SCAN single point with independent-particle optics (8 atoms, 972 k-points, 486-point k-mesh for the optics, 115 bands, k·p interpolation between the k-points, spin-polarised): 2.0 min on 4 vCPUs (AMD EPYC)."]}}